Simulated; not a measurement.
{"formula": "La6CuGa5", "space_group": "Cmmm", "property": "electric field gradients and quadrupole couplings", "method": {"name": "r²SCAN", "program": "dft", "known_error": "In our tests on 74 crystals, 83 quadrupole couplings of various elements lay typically 10% from the measured ones, and within 25% four times in five, though small ones can be far off."}, "notes": ["The gradients are for atoms at rest. Vzz is the tensor's principal value of largest size. A coupling is the size of eQVzz/h, for the isotope's tabulated quadrupole moment Q (Stone, IAEA, INDC(NDS)-0833, 2021). A site's number counts its element's sites in the structure's order."], "caution": "Some of these results are doubtful; see the notes after them.", "structure": {"cell": {"a": 5.31, "b": 15.952, "c": 7.534}, "sites": [["La", "4k", 0, 0, 0.2461], ["La", "8n", 0, 0.3352, 0.2474], ["Cu", "2b", 0.5, 0, 0], ["Ga", "2c", 0.5, 0, 0.5], ["Ga", "4i", 0, 0.1644, 0], ["Ga", "4j", 0, 0.1669, 0.5]], "relaxed_in": "r²SCAN", "starting_structure": "a calculated one from the Alexandria database"}, "values": {"sites": {"La1": {"Vzz_1e21_V_per_m2": -1.32, "asymmetry": 0.58, "isotope": "139La", "quadrupole_coupling_size_MHz": 6.57, "highest_NQR_line_MHz": 1.36}, "La2": {"Vzz_1e21_V_per_m2": 1.5, "asymmetry": 0.61, "isotope": "139La", "quadrupole_coupling_size_MHz": 7.47, "highest_NQR_line_MHz": 1.54}, "Cu": {"Vzz_1e21_V_per_m2": 0.12, "asymmetry": 0.78, "Vzz_axis": "along a", "isotope": "63Cu", "quadrupole_coupling_size_MHz": 0.66, "highest_NQR_line_MHz": 0.362}, "Ga1": {"Vzz_1e21_V_per_m2": -3.67, "asymmetry": 0.41, "isotope": "69Ga", "quadrupole_coupling_size_MHz": 15.2, "highest_NQR_line_MHz": 7.79}, "Ga2": {"Vzz_1e21_V_per_m2": 1.86, "asymmetry": 0.65, "isotope": "69Ga", "quadrupole_coupling_size_MHz": 7.67, "highest_NQR_line_MHz": 4.1}, "Ga3": {"Vzz_1e21_V_per_m2": -0.84, "asymmetry": 0.73, "isotope": "69Ga", "quadrupole_coupling_size_MHz": 3.45, "highest_NQR_line_MHz": 1.87}}}, "ground_state": {"method": "r²SCAN", "program": "dft", "energy_above_hull_meV_per_atom": 83, "magnetic_order": "none"}, "notes_on_the_results": {"notes": ["At Cu, a coarser mesh of k-points changes the gradient by 28%.", "By Löwdin's projections, Cu's d orbitals hold 9.74 electrons, and dxy + dx²−y² − (dxz + dyz)/2 − dz² is 0.00, with z along the axis of Vzz. These counts move charge from anions to cations, so they compare only between sites with like neighbours, and to about 0.03 electron. A positive imbalance makes Vzz more positive, but uneven p orbitals, which aren't counted, often outweigh it.", "At La1, La2, Ga1, Ga2 and Ga3, a coarser mesh of k-points may change the gradient by up to a quarter, or by 0.04 × 10²¹ V/m² where it is small."]}, "run_times": {"this_property": ["r²SCAN single point with electric field gradients, 2 runs (12 atoms): 14 s (320 k-points) and 21 s (576 k-points) on 16 vCPUs (AMD EPYC).", "r²SCAN single point (12 atoms, 320 k-points): 22 s on 16 vCPUs (AMD EPYC).", "Together these used 15 vCPU-minutes."]}}